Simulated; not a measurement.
{"film": "amorphous In–Zn oxide (In:Zn = 1:5)", "defect": "an oxygen vacancy", "method": "Plane-wave PAW DFT in VASP 6.6.1, with the potentials In_d, Ga_d_GW, Zn, O and H, at 450 eV, in a periodic amorphous cell of about 72 metal atoms, made self-consistent at the one k-point (¼, ¼, ¼). Each run begins with a rough one in PBEsol, which in a charged cell gives a BRMIX warning, as it starts from neutral atoms. Every run is a single point at a structure that r²SCAN relaxed in our DFT code, in a cell that a learned potential had quenched. A defect's structure is a minimum from a search about one site. It needn't be the lowest there, nor its charge the stable one. The cell has one defect for about 100 O, and a uniform background cancels any charge. Its O are matched to the perfect film's by the least movement, which also names any vacant site, and a distance from the defect is from the nearest of that site and its H. r²SCAN and LAK are meta-GGAs, and HSE06 is a screened hybrid. A quadrupole coupling, as NMR sees it, is C_Q = eQV_zz/h, where V_zz is the largest principal value in size of the electric field gradient at the nucleus, with the atoms at rest and no spin. η is that tensor's asymmetry, from 0 to 1, and near 1 the sign of C_Q means little. Q is 2.85783 for ²H, −25.58 for ¹⁷O, 772 for ¹¹⁵In, 107 for ⁷¹Ga and 122 for ⁶⁷Zn, in mb (Pyykkö, Mol. Phys. 116, 1328, 2018), the last good to 8%. The cores are frozen, so their polarisation is left out. The atoms described are any H, any hydroxyl's O, the nearest metal to any H on metal and, where electrons are trapped, the nearby metal or pair of metals whose spheres gain most s electrons in r²SCAN. Beside an H, those must also match the metals that hold the electrons in our DFT code. If that leaves no O or no metal, the most changed one is added, which is that within 4 Å whose 1s level the defect moves most, up or down. In, Ga and Zn count as bonded to O within 2.65, 2.35 and 2.5 Å, and to H within 2.45, 2.2 and 2.25, and H to O within 1.3.", "film's_making": "The film is modelled by 6 cubic, periodic and stoichiometric cells of 150 atoms, with no surface and no hydrogen of their own. A learned potential cooled each from a melt, at 30 K/ps from 1,900 to 700 K, at no pressure. Most compositions were cooled more slowly, but those like this one then tend to crystallise. 2 more of this film's cells were dropped for beginning to crystallise. r²SCAN relaxed the cells to zero pressure, though a cube keeps a shear stress of about 1 GPa, and aged them: it put a vacancy (neutral, and +2) or a proton at each O, or a hydride beside each metal atom, relaxed, undid that and relaxed again, and kept any form that was over 0.04 eV lower with no O–O or metal–metal bond. A wider search can still find lower ones. A sputtered or ALD film isn't made so, and its structure may differ.", "known_errors": "Against PySCF's r²SCAN with all electrons in 11 small molecules, the gradients at In, Ga and Zn were on average 10 to 12% too small with the usual potentials, and 2 to 4% with semicore ones, which free the next s and p shells. With either they were about 4% too small at O, and 3% too large at H. In four cells of amorphous InGaZnO₄, semicore potentials raised In's by 10%, Ga's by 9% and Zn's by 4%. No value here is corrected for that. In five defects' cells with the usual potentials, a cutoff of 600 eV or four k-points moved an element's in r²SCAN by under 1% on average. No larger cell was tried, and no second code has repeated a film.", "lab_check": "Against seven measured couplings of Zn, Ga and O in crystalline oxides and hydroxides, r²SCAN's median miss was 20%, which misses our bar of 15%, LAK's 20% and HSE06's 18%. r²SCAN's were 20 to 26% too small at three Ga, 43% at the one Zn, and up to 17% too large at three O. With semicore potentials, which we tried afterwards, its median miss was 18%. We found none at In or H, or in a film.", "series": "Quadrupole couplings: oxygen vacancies in amorphous In–Zn oxide (In:Zn = 1:5)", "cell": {"name": "cell 4, site 79", "atoms_with_no_defect": "In12 Zn60 O78", "side_Å": 12.29, "film's_density_g/cm³": 5.92}, "charge": "+2", "metals_about_the_vacant_site_in_the_perfect_film": "InZn3", "atoms_within_4_Å_of_the_defect_or_described_below,_by_their_numbers_in_this_cell,_xyz_in_Å": "the vacant site: 0.00 0.00 0.00; Zn 60: 1.96 -1.14 -0.70; Zn 61: -1.97 -0.98 -1.25; O 108: 1.75 -1.24 1.37; O 90: 1.61 0.08 -2.15; Zn 16: -1.30 -1.60 1.82; O 115: -2.22 0.84 -1.57; O 109: -2.73 -1.24 0.46; Zn 36: -2.15 2.17 -0.05; In 4: 1.14 2.61 1.26; O 104: -0.94 2.66 1.47; O 117: -1.60 0.03 2.82; O 84: -0.64 -3.14 0.96; O 105: -1.01 -2.17 -2.36; Zn 48: 0.26 -0.90 -3.28; O 129: 1.31 3.00 -0.95; O 86: 1.56 -3.07 -0.88; Zn 25: -0.45 -3.44 -0.94; Zn 43: 1.69 -0.44 3.14; O 72: 1.14 1.52 3.06; Zn 42: 1.35 -3.21 1.14; Zn 27: -1.25 1.85 -2.92; Zn 30: -3.33 0.19 1.70", "about_this_form": ["The film doesn't go back once this defect is undone, so its changes include a lasting rearrangement."], "nuclei": [{"nucleus": "¹⁷O of atom 109", "is": "the most changed O within 4 Å", "neighbours_(and_how_many_O_each_metal_has)": "Zn at 1.89 Å (3 O), Zn at 1.94 Å (4 O), Zn at 1.98 Å (4 O), Zn at 2.00 Å (4 O)", "from_the_defect_Å": 3.04, "in_the_perfect_film": "Zn at 1.91 Å (4 O), Zn at 1.94 Å (4 O), Zn at 1.95 Å (4 O), Zn at 2.11 Å (4 O)", "moved_from_there_Å": 0.16, "in_the_perfect_film_in_r²SCAN": {"C_Q_MHz": 3.78, "η": 0.03}, "C_Q_MHz": {"r²SCAN": 3.02, "LAK": 2.9, "HSE06": 3.12}, "η": {"r²SCAN": 0.7, "LAK": 0.68, "HSE06": 0.71}}, {"nucleus": "⁶⁷Zn of atom 61", "is": "the most changed metal within 4 Å", "neighbours": "O at 1.87, 1.89 and 1.89 Å; nearest metal Zn at 2.86 Å", "from_the_defect_Å": 2.53, "in_the_perfect_film": "O at 1.92, 1.95, 1.97 and 2.07 Å; nearest metal Zn at 2.73 Å", "moved_from_there_Å": 0.55, "in_the_perfect_film_in_r²SCAN": {"C_Q_MHz": 16.3, "η": 0.35}, "C_Q_MHz": {"r²SCAN": 56.2, "LAK": 57.3, "HSE06": 57.0}, "η": {"r²SCAN": 0.11, "LAK": 0.1, "HSE06": 0.13}}], "other_atoms_within_4_Å": {"columns": "the atom (and its neighbours), its distance from the defect in Å, C_Q in MHz in the perfect film in r²SCAN, the same here in r²SCAN, LAK and HSE06, and η here in r²SCAN", "rows": ["Zn 60 (4 O, was 5 O) 2.37 15.2 20.2 20.6 20.9 0.86", "O 108 (Zn4) 2.55 -2.15 -2.23 -2.08 -2.29 0.58", "O 90 (InZn3) 2.69 -2.29 -2.10 -1.97 -2.21 0.39", "Zn 16 (4 O) 2.75 20.4 -31.7 -31.9 -33.3 0.90", "O 115 (Zn4) 2.84 -1.95 -2.66 -2.55 -2.77 0.43", "Zn 36 (4 O) 3.06 29.4 25.7 26.2 25.9 0.41", "In 4 (5 O) 3.11 158 452 445 476 0.41", "O 104 (In2Zn2) 3.18 2.48 2.21 2.10 2.27 0.14", "O 117 (In2Zn2) 3.24 2.90 3.83 3.61 3.96 0.55", "O 84 (Zn4) 3.35 2.51 2.36 2.36 2.40 0.81", "O 105 (Zn4) 3.36 3.30 -2.58 -2.44 -2.69 0.94", "Zn 48 (4 O) 3.41 16.7 15.7 16.0 16.2 0.79", "O 129 (In3Zn) 3.41 2.66 -2.91 -2.69 -3.11 0.44", "O 86 (Zn4) 3.55 -1.43 1.66 1.58 1.71 0.38", "Zn 25 (4 O) 3.59 15.2 13.3 13.6 13.7 0.75", "Zn 43 (4 O) 3.59 25.8 24.4 25.0 24.8 0.58", "O 72 (In2Zn2) 3.60 2.73 -1.75 -1.60 -1.86 0.59", "Zn 42 (5 O) 3.67 -20.0 -19.6 -20.0 -20.5 0.68", "Zn 27 (5 O, was 4 O) 3.68 -25.2 -28.2 -28.6 -29.4 0.38", "Zn 30 (4 O) 3.74 17.4 -17.9 -18.2 -18.7 0.86"]}, "run_times": ["r²SCAN ground state, with core levels and field gradients, in VASP, 2 runs (149 to 150 atoms): 481 to 573 s each on 16 vCPUs (AMD EPYC).", "LAK ground state, with core levels and field gradients, in VASP (149 atoms): 509 s on 16 vCPUs (AMD EPYC).", "HSE06 ground state, with core levels and field gradients, in VASP (149 atoms): 2,579 s on 16 vCPUs (AMD EPYC)."]}